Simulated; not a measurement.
{"formula": "Nd2(C3H2O6)3·6H2O", "space_group": "R32", "property": "Raman spectrum", "method": {"name": "harmonic modes at Γ, from force constants by displacements in r²SCAN+rVV10, and Born charges and Raman tensors by perturbation theory in r²SCAN, with Placzek's formula for a powder's areas at 532 nm and 300 K, off resonance", "program": "Our DFT code, with our own scripts for the modes, their symmetries and their areas", "known_error": "In our tests on 40 insulators, half of 110 measured Raman lines were met within 1.4%, and nine in ten within 7%; the line of largest area was the one that is measured strongest in 8 of 10 crystals (whose spectra we took from memory), and no efficiency was set against a measured one."}, "notes": ["Strongest means of largest area. Widths aren't calculated, and a narrow line may stand taller.", "Only a few kinds of bond are examined in naming a mode's motion, so it may also stretch others.", "Our tests of these vibrations against measurement had no crystal with a partly filled 4f shell in the core.", "Stability away from Γ wasn't calculated.", "The remaining notes are on the crystal's structure and ground state.", "Nd is calculated as trivalent, with its 4f electrons held in the core, so their moment and levels are left out. Its PAW file is pslibrary's, regenerated with an added f projector that was set by agreement with VASP.", "The gap in r²SCAN+rVV10 is usually too narrow, but the 4f levels that are left out, above all Pr's and Tb's, can really lie inside a wide gap, and make the real one narrower still."], "caution": "Some of these results are doubtful; see the notes after them.", "structure": {"cell": {"a": 9.672, "c": 20.684}, "sites": [["Nd", "6c", 0, 0, 0.2307], ["H", "18f", 0.0261, 0.8333, 0.6457], ["H", "18f", 0.089, 0.8424, 0.873], ["H", "18f", 0.0706, 0.5682, 0.7875], ["C", "9d", 0.4637, 0, 0], ["C", "18f", 0.0215, 0.3095, 0.3929], ["O", "18f", 0.0112, 0.8289, 0.1477], ["O", "18f", 0.0362, 0.2727, 0.7608], ["O", "18f", 0.0578, 0.4912, 0.2661], ["O", "18f", 0.0561, 0.8566, 0.3191]], "relaxed_in": "r²SCAN+rVV10", "starting_structure": "a measured one from the Crystallography Open Database"}, "values": {"lines_allowed_by_symmetry": 78, "strongest_line_cm-1": 3329, "strongest_line_percent_of_area": 10, "strongest_line_efficiency_1e-9_per_cm_per_sr": 34, "total_efficiency_1e-9_per_cm_per_sr": 330, "lines": [{"frequency_cm-1": 48, "symmetry": "E", "area_percent_of_strongest": null, "kinetic_energy_and_motion": "O 91%"}, {"frequency_cm-1": 69, "symmetry": "E", "area_percent_of_strongest": 33, "kinetic_energy_and_motion": "O 87%"}, {"frequency_cm-1": 88, "symmetry": "A1", "area_percent_of_strongest": 5, "kinetic_energy_and_motion": "O 59%, Nd 35%"}, {"frequency_cm-1": 94, "symmetry": "E", "area_percent_of_strongest": 50, "kinetic_energy_and_motion": "O 82%; bends C₃H₂O₆ groups"}, {"frequency_cm-1": 94, "symmetry": "A1", "area_percent_of_strongest": 12, "kinetic_energy_and_motion": "O 82%"}, {"frequency_cm-1": 108, "symmetry": "E", "area_percent_of_strongest": 16, "kinetic_energy_and_motion": "O 70%, Nd 15%"}, {"frequency_cm-1": 125, "symmetry": "E", "area_percent_of_strongest": 40, "kinetic_energy_and_motion": "O 48%, Nd 46%"}, {"frequency_cm-1": 134, "symmetry": "E", "area_percent_of_strongest": 1, "kinetic_energy_and_motion": "O 82%; shifts H₂O groups"}, {"frequency_cm-1": 142, "symmetry": "A1", "area_percent_of_strongest": 4, "kinetic_energy_and_motion": "O 46%, Nd 44%"}, {"frequency_cm-1": 157, "symmetry": "E", "area_percent_of_strongest": 10, "kinetic_energy_and_motion": "O 77%"}, {"frequency_cm-1": 163, "symmetry": "E", "area_percent_of_strongest": 11, "kinetic_energy_and_motion": "O 69%, Nd 20%"}, {"frequency_cm-1": 175, "symmetry": "E", "area_percent_of_strongest": 7, "kinetic_energy_and_motion": "O 84%; bends C₃H₂O₆ groups"}, {"frequency_cm-1": 178, "symmetry": "A1", "area_percent_of_strongest": 4, "kinetic_energy_and_motion": "O 90%; shifts H₂O groups"}, {"frequency_cm-1": 186, "symmetry": "A1", "area_percent_of_strongest": 12, "kinetic_energy_and_motion": "O 76%, C 18%"}, {"frequency_cm-1": 206, "symmetry": "E", "area_percent_of_strongest": 25, "kinetic_energy_and_motion": "O 73%"}, {"frequency_cm-1": 209, "symmetry": "E", "area_percent_of_strongest": 8, "kinetic_energy_and_motion": "O 82%"}, {"frequency_cm-1": 210, "symmetry": "A1", "area_percent_of_strongest": 3, "kinetic_energy_and_motion": "O 88%; bends C₃H₂O₆ groups"}, {"frequency_cm-1": 228, "symmetry": "E", "area_percent_of_strongest": 5, "kinetic_energy_and_motion": "O 74%, C 17%"}, {"frequency_cm-1": 252, "symmetry": "A1", "area_percent_of_strongest": 3, "kinetic_energy_and_motion": "O 92%; shifts H₂O groups"}, {"frequency_cm-1": 260, "symmetry": "E", "area_percent_of_strongest": 10, "kinetic_energy_and_motion": "O 86%; shifts H₂O groups"}, {"frequency_cm-1": 272, "symmetry": "E", "area_percent_of_strongest": 15, "kinetic_energy_and_motion": "O 83%"}, {"frequency_cm-1": 304, "symmetry": "E", "area_percent_of_strongest": "<1", "kinetic_energy_and_motion": "O 88%"}, {"frequency_cm-1": 326, "symmetry": "E", "area_percent_of_strongest": 8, "kinetic_energy_and_motion": "O 88%"}, {"frequency_cm-1": 364, "symmetry": "A1", "area_percent_of_strongest": 4, "kinetic_energy_and_motion": "O 90%; bends C₃H₂O₆ groups"}, {"frequency_cm-1": 375, "symmetry": "E", "area_percent_of_strongest": 1, "kinetic_energy_and_motion": "O 81%"}, {"frequency_cm-1": 385, "symmetry": "E", "area_percent_of_strongest": 2, "kinetic_energy_and_motion": "O 83%; shifts H₂O groups"}, {"frequency_cm-1": 418, "symmetry": "A1", "area_percent_of_strongest": 2, "kinetic_energy_and_motion": "O 79%; stretches Nd–O"}, {"frequency_cm-1": 450, "symmetry": "E", "area_percent_of_strongest": 10, "kinetic_energy_and_motion": "O 63%, H 32%; bends C₃H₂O₆ groups"}, {"frequency_cm-1": 465, "symmetry": "A1", "area_percent_of_strongest": 14, "kinetic_energy_and_motion": "O 88%; bends C₃H₂O₆ groups"}, {"frequency_cm-1": 465, "symmetry": "E", "area_percent_of_strongest": 4, "kinetic_energy_and_motion": "O 83%; bends C₃H₂O₆ groups"}, {"frequency_cm-1": 479, "symmetry": "E", "area_percent_of_strongest": 6, "kinetic_energy_and_motion": "H 55%, O 41%"}, {"frequency_cm-1": 505, "symmetry": "A1", "area_percent_of_strongest": 17, "kinetic_energy_and_motion": "O 85%; bends C₃H₂O₆ groups"}, {"frequency_cm-1": 530, "symmetry": "E", "area_percent_of_strongest": 12, "kinetic_energy_and_motion": "O 84%; bends C₃H₂O₆ groups"}, {"frequency_cm-1": 591, "symmetry": "E", "area_percent_of_strongest": 6, "kinetic_energy_and_motion": "C 54%, O 34%; bends C₃H₂O₆ groups"}, {"frequency_cm-1": 631, "symmetry": "E", "area_percent_of_strongest": 1, "kinetic_energy_and_motion": "O 68%, C 22%; bends C₃H₂O₆ groups"}, {"frequency_cm-1": 634, "symmetry": "A1", "area_percent_of_strongest": "<1", "kinetic_energy_and_motion": "H 93%; turns H₂O groups"}, {"frequency_cm-1": 635, "symmetry": "E", "area_percent_of_strongest": 5, "kinetic_energy_and_motion": "O 74%, C 21%; bends C₃H₂O₆ groups"}, {"frequency_cm-1": 644, "symmetry": "A1", "area_percent_of_strongest": 11, "kinetic_energy_and_motion": "O 69%, C 20%; bends C₃H₂O₆ groups"}, {"frequency_cm-1": 669, "symmetry": "E", "area_percent_of_strongest": 1, "kinetic_energy_and_motion": "H 85%; turns H₂O groups"}, {"frequency_cm-1": 680, "symmetry": "E", "area_percent_of_strongest": 3, "kinetic_energy_and_motion": "H 91%; turns H₂O groups"}, {"frequency_cm-1": 708, "symmetry": "A1", "area_percent_of_strongest": "<1", "kinetic_energy_and_motion": "H 96%; turns H₂O groups"}, {"frequency_cm-1": 724, "symmetry": "E", "area_percent_of_strongest": "<1", "kinetic_energy_and_motion": "H 82%; turns H₂O groups"}, {"frequency_cm-1": 737, "symmetry": "E", "area_percent_of_strongest": 4, "kinetic_energy_and_motion": "H 92%; turns H₂O groups"}, {"frequency_cm-1": 756, "symmetry": "E", "area_percent_of_strongest": 4, "kinetic_energy_and_motion": "H 84%; turns H₂O groups"}, {"frequency_cm-1": 762, "symmetry": "A1", "area_percent_of_strongest": 7, "kinetic_energy_and_motion": "H 85%; turns H₂O groups"}, {"frequency_cm-1": 825, "symmetry": "E", "area_percent_of_strongest": "<1", "kinetic_energy_and_motion": "H 87%; bends C₃H₂O₆ groups"}, {"frequency_cm-1": 833, "symmetry": "E", "area_percent_of_strongest": "<1", "kinetic_energy_and_motion": "C 67%, O 23%; bends C₃H₂O₆ groups"}, {"frequency_cm-1": 835, "symmetry": "A1", "area_percent_of_strongest": "<1", "kinetic_energy_and_motion": "C 70%, O 27%; bends C₃H₂O₆ groups"}, {"frequency_cm-1": 848, "symmetry": "E", "area_percent_of_strongest": "<1", "kinetic_energy_and_motion": "O 46%, C 31%, H 23%; bends C₃H₂O₆ groups"}, {"frequency_cm-1": 864, "symmetry": "E", "area_percent_of_strongest": "<1", "kinetic_energy_and_motion": "H 70%, O 22%; bends C₃H₂O₆ groups"}, {"frequency_cm-1": 884, "symmetry": "E", "area_percent_of_strongest": 2, "kinetic_energy_and_motion": "O 51%, H 33%, C 16%"}, {"frequency_cm-1": 889, "symmetry": "A1", "area_percent_of_strongest": 14, "kinetic_energy_and_motion": "O 59%, C 21%, H 21%"}, {"frequency_cm-1": 918, "symmetry": "A1", "area_percent_of_strongest": 3, "kinetic_energy_and_motion": "H 85%; bends C₃H₂O₆ groups"}, {"frequency_cm-1": 999, "symmetry": "E", "area_percent_of_strongest": 8, "kinetic_energy_and_motion": "C 75%, O 16%; stretches C–C antisymmetrically"}, {"frequency_cm-1": 1122, "symmetry": "E", "area_percent_of_strongest": 2, "kinetic_energy_and_motion": "C 64%, O 33%; stretches C–O"}, {"frequency_cm-1": 1125, "symmetry": "A1", "area_percent_of_strongest": 4, "kinetic_energy_and_motion": "C 59%, O 37%; stretches C–O symmetrically"}, {"frequency_cm-1": 1145, "symmetry": "E", "area_percent_of_strongest": "<1", "kinetic_energy_and_motion": "C 73%, O 25%; stretches C–O antisymmetrically"}, {"frequency_cm-1": 1349, "symmetry": "E", "area_percent_of_strongest": 5, "kinetic_energy_and_motion": "O 49%, C 48%; stretches C–O symmetrically"}, {"frequency_cm-1": 1398, "symmetry": "A1", "area_percent_of_strongest": "<1", "kinetic_energy_and_motion": "H 71%, O 15%; bends C₃H₂O₆ groups"}, {"frequency_cm-1": 1403, "symmetry": "E", "area_percent_of_strongest": 1, "kinetic_energy_and_motion": "H 76%; bends C₃H₂O₆ groups"}, {"frequency_cm-1": 1430, "symmetry": "E", "area_percent_of_strongest": 4, "kinetic_energy_and_motion": "H 83%; bends C₃H₂O₆ groups"}, {"frequency_cm-1": 1455, "symmetry": "E", "area_percent_of_strongest": 20, "kinetic_energy_and_motion": "C 59%, O 36%; stretches C–O symmetrically"}, {"frequency_cm-1": 1456, "symmetry": "A1", "area_percent_of_strongest": 66, "kinetic_energy_and_motion": "C 55%, O 32%; stretches C–O symmetrically"}, {"frequency_cm-1": 1621, "symmetry": "E", "area_percent_of_strongest": 1, "kinetic_energy_and_motion": "C 69%, O 26%; stretches C–O antisymmetrically"}, {"frequency_cm-1": 1624, "symmetry": "A1", "area_percent_of_strongest": 2, "kinetic_energy_and_motion": "C 59%, O 23%, H 18%; stretches C–O antisymmetrically"}, {"frequency_cm-1": 1630, "symmetry": "E", "area_percent_of_strongest": "<1", "kinetic_energy_and_motion": "H 46%, C 37%, O 16%"}, {"frequency_cm-1": 1664, "symmetry": "E", "area_percent_of_strongest": "<1", "kinetic_energy_and_motion": "H 91%; bends H₂O groups"}, {"frequency_cm-1": 1673, "symmetry": "E", "area_percent_of_strongest": "<1", "kinetic_energy_and_motion": "H 51%, C 33%, O 16%"}, {"frequency_cm-1": 1695, "symmetry": "A1", "area_percent_of_strongest": "<1", "kinetic_energy_and_motion": "H 80%; bends H₂O groups"}, {"frequency_cm-1": 2928, "symmetry": "E", "area_percent_of_strongest": 30, "kinetic_energy_and_motion": "H 93%; stretches O–H"}, {"frequency_cm-1": 2944, "symmetry": "A1", "area_percent_of_strongest": 70, "kinetic_energy_and_motion": "H 93%; stretches O–H"}, {"frequency_cm-1": 2979, "symmetry": "E", "area_percent_of_strongest": 23, "kinetic_energy_and_motion": "H 93%; stretches O–H"}, {"frequency_cm-1": 3302, "symmetry": "E", "area_percent_of_strongest": 66, "kinetic_energy_and_motion": "H 94%; stretches O–H"}, {"frequency_cm-1": 3325, "symmetry": "E", "area_percent_of_strongest": 12, "kinetic_energy_and_motion": "H 94%; stretches O–H"}, {"frequency_cm-1": 3329, "symmetry": "A1", "area_percent_of_strongest": 100, "kinetic_energy_and_motion": "H 94%; stretches O–H"}, {"frequency_cm-1": 3587, "symmetry": "A1", "area_percent_of_strongest": 69, "kinetic_energy_and_motion": "H 94%; stretches O–H"}, {"frequency_cm-1": 3589, "symmetry": "E", "area_percent_of_strongest": 60, "kinetic_energy_and_motion": "H 94%; stretches O–H"}, {"frequency_cm-1": 3592, "symmetry": "E", "area_percent_of_strongest": 9, "kinetic_energy_and_motion": "H 94%; stretches O–H"}], "optical_modes_by_where_symmetry_allows_them": {"Raman": "26A1", "infrared": "26A2", "Raman and infrared": "52E"}, "mean_electronic_permittivity": 2.37}, "ground_state": {"method": "r²SCAN+rVV10", "program": "our DFT code", "energy_above_hull_meV_per_atom": 69, "magnetic_order_without_4f_moments": "none"}, "notes_on_the_results": {"notes": ["Its lines under 50 cm⁻¹ aren't counted among the strongest, in the shares or in the efficiencies. They lie close to the laser's own line, and their areas go nearly as the inverse square of an unsure frequency. As calculated, and in percent of the strongest line above 50 cm⁻¹, the area is 19 at 48 cm⁻¹.", "The line at 2944 cm⁻¹ is 70% as strong as the strongest, so the calculation's error could make them change places.", "In the vibration at 3329 cm⁻¹, with the largest move of an atom taken as 0.1 Å, the first-order changes of length include 0.00 to +0.11 Å for O–H (0.97 to 1.01 Å long, and changing most at 0.98).", "For the three strongest lines above 50 cm⁻¹, the sites with at least 15% of the kinetic energy are: H3 (93%) in the A1 line at 3329 cm⁻¹; H1 (92%) in the A1 line at 2944 cm⁻¹; H2 (94%) in the A1 line at 3587 cm⁻¹. An element's sites are numbered in the structure's order.", "Polar modes are given at their transverse frequencies, with only the Raman area that is scattered within about 15 cm⁻¹ of those. Their longitudinal and oblique waves scatter at other frequencies, up to 3609 cm⁻¹, and are left out of the lines, the total and the shares."]}, "run_times": {"this_property": ["Our DFT code, r²SCAN+rVV10 finite-difference Γ-point phonons with their ground state (53 atoms, 3×3×3 k-mesh): 73 min on 16 vCPUs (Intel Xeon).", "Our DFT code, r²SCAN DFPT permittivity and Born charges with their ground state (53 atoms, 3×3×3 k-mesh): 3.5 min on 16 vCPUs (AMD EPYC).", "Our DFT code, r²SCAN DFPT Raman tensors and χ⁽²⁾ with their ground state (53 atoms, 2×2×2 k-mesh, 4×4×4 k-mesh for the field's response in a reduced basis): 36 min on 16 vCPUs (Intel Xeon).", "Together these used 30 vCPU-hours."]}}